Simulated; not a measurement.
{"material": "amorphous Al₁O₁.₀₉N₀.₂₇ on monolayer WSe₂", "family": "amorphous insulators on monolayer channels", "design": {"channel": "WSe2", "host": "Al", "guest": null, "share": 0.3, "nitrogen": 0.2}, "what": "one periodic stack of amorphous Al₁O₁.₀₉N₀.₂₇ and monolayer WSe₂, with two interfaces", "formula": "Al64W12H8N18O73Se24", "method": "A stack is periodic, with one perfect trigonal prismatic sheet of 12 formula units between the two faces of a film of the insulator. The film was melted and quenched alone by the learned potential PET-MAD, with every mass set to 25 u, and four hydrogens on each face, which extra anions balance (two H₂O in an oxide). Restraints kept it within 21 Å, the anions apart, and each hydrogen on an anion near its face. That potential, with D3's dispersion, laid the sheet on the film and set the stack's height. Then r²SCAN+rVV10 relaxed its atoms for up to about eight steps at Γ, and r²SCAN at one other k-point lined up the sheet and the film's middle by the potentials at their atoms. The insulator's edges are medians over 6 cells of the glass alone, which PET-MAD quenched and r²SCAN relaxed. They are from PBE0 with 1/ε∞ of exact exchange, in one snapshot of PET-MAD's zero-point and 300 K vibrations. The sheet is cut from the 2H crystal, as r²SCAN+rVV10 relaxes that. Its edges are the free sheet's in HSE06, each moved as spin–orbit coupling moves r²SCAN's. The code is our DFT code, but for the crystal, the spin–orbit shifts and the glass's ε∞, which are VASP's.", "check_against_measurements": {"summary": "This method failed its check, against 20 barriers for holes by photoemission on MoS₂ and WS₂ of one or more layers. A change of insulator was 1.31 eV off (root mean square), where 0.5 was allowed and predicting no change gives 1.28. The values were 1.0 eV off, and the worst, one each of TiO₂ and ZnO, 2.5 eV. Three changes of channel on silica were 0.95 eV off, against 0.57. Six conduction edges by internal photoemission were from 0.4 eV too low to 1.4 eV too high. These figures are from before hydrogen was tethered to the anions in the melt. The channel's gap, which the barrier for electrons subtracts, is unchecked, as are the density, the permittivity and the bonds.", "properties": {}}, "caveats": ["The barriers rest on the dipoles of the film's faces, which the potential and the assumed amount of hydrogen set, and the standard errors leave that out. The potential feels no long-range field, and nothing keeps a film unpolarised. So a stack's barriers are for the film's middle, between faces whose own can differ by 2 eV. An insulator that is grown on a sheet may meet it quite differently, and its screening of the sheet's gap isn't included.", "A stack has a gap if r²SCAN gives it over 0.3 eV at its one k-point. The others are averaged in, and the mean is unsound if they are the majority.", "By our own rule, a cell is partly crystallised if its cations' strongest Bragg peak is over half a perfect crystal's. Glassy ones have 0.15 to 0.4 of it, and some lie between.", "The hybrid's gaps of these glasses can miss those of real films by about 2 eV either way. Silica's is 9.9 eV against a measured 8.9 (Afanas'ev and Stesmans, 2000).", "The quick quench leaves defects in some films, such as molecules of water, or silicon with under four anions."], "this_stack": {"electron_barrier_ev": 0.567, "hole_barrier_ev": 3.6, "r2scan_gap_at_one_k_point_ev": 2.067}, "mean_of_all_stacks": {"electron_barrier_ev": 1.09, "hole_barrier_ev": 3.073, "percent_with_a_gap": 100.0}, "partly_crystallised": false, "strongest_bragg_peak_of_the_cations": 0.133, "closest_pair_across_without_hydrogen": {"atoms": "Se–N", "angstrom": 3.09}, "hydrogens_on_no_anion": 0, "oxygens_with_two_or_more_hydrogens": 1, "quench_ps": 13.8, "structure_from_learned_potential": {"lattice_angstrom": [[11.424, 0.0, 0.0], [-5.712, 9.894, 0.0], [0.0, 0.0, 26.686]], "sites_fractional": [["W", 0.152, 0.6601, 0.0623], ["Se", 0.8188, 0.3268, 0.9998], ["Se", 0.8186, 0.3268, 0.1245], ["W", 0.3189, 0.9937, 0.0619], ["Se", 0.9857, 0.6597, 0.9996], ["Se", 0.9847, 0.6604, 0.1243], ["W", 0.1516, 0.1598, 0.0618], ["Se", 0.8176, 0.826, 0.9992], ["Se", 0.8174, 0.8251, 0.1237], ["W", 0.3171, 0.4917, 0.0628], ["Se", 0.9845, 0.1596, 0.9997], ["Se", 0.985, 0.1593, 0.1242], ["W", 0.4857, 0.8283, 0.0632], ["Se", 0.1521, 0.4932, 0.9999], ["Se", 0.1508, 0.4929, 0.1246], ["W", 0.4852, 0.3267, 0.0616], ["Se", 0.1519, 0.9931, 0.9994], ["Se", 0.1513, 0.9928, 0.1238], ["W", 0.6522, 0.6593, 0.062], ["Se", 0.3185, 0.3271, 0.9996], ["Se", 0.3183, 0.3253, 0.1244], ["W", 0.8183, 0.9924, 0.0621], ["Se", 0.4832, 0.6605, 0.0021], ["Se", 0.4855, 0.6597, 0.1248], ["W", 0.6522, 0.1604, 0.0621], ["Se", 0.3201, 0.8267, 0.0005], ["Se", 0.318, 0.8276, 0.1248], ["W", 0.8186, 0.4932, 0.0619], ["Se", 0.486, 0.16, 0.9994], ["Se", 0.4852, 0.1605, 0.124], ["W", 0.9841, 0.8262, 0.0617], ["Se", 0.6523, 0.493, 0.9992], ["Se", 0.6517, 0.4929, 0.1242], ["W", 0.985, 0.3264, 0.0621], ["Se", 0.6515, 0.9929, 0.0002], ["Se", 0.6532, 0.9947, 0.1249], ["Al", 0.0636, 0.8033, 0.8624], ["Al", 0.336, 0.3637, 0.6842], ["Al", 0.6856, 0.8434, 0.3642], ["Al", 0.3475, 0.815, 0.4278], ["O", 0.5045, 0.9353, 0.444], ["Al", 0.7206, 0.2634, 0.7688], ["O", 0.9264, 0.6742, 0.6832], ["Al", 0.305, 0.0821, 0.4552], ["N", 0.1542, 0.2378, 0.3399], ["O", 0.9015, 0.3275, 0.6094], ["O", 0.0158, 0.338, 0.8466], ["O", 0.9112, 0.9248, 0.727], ["O", 0.92, 0.6543, 0.8597], ["O", 0.0429, 0.1371, 0.7972], ["Al", 0.7733, 0.5198, 0.4067], ["Al", 0.4589, 0.2765, 0.7871], ["O", 0.0678, 0.9108, 0.8121], ["Al", 0.2985, 0.4119, 0.3342], ["Al", 0.7923, 0.3125, 0.48], ["Al", 0.2215, 0.2525, 0.7972], ["N", 0.5485, 0.699, 0.3355], ["Al", 0.6632, 0.0187, 0.4206], ["O", 0.3637, 0.8622, 0.3037], ["Al", 0.2232, 0.5136, 0.431], ["Al", 0.151, 0.5658, 0.3444], ["Al", 0.5087, 0.3136, 0.3553], ["N", 0.9207, 0.5826, 0.572], ["O", 0.5328, 0.4061, 0.8284], ["O", 0.948, 0.1998, 0.7139], ["O", 0.486, 0.4025, 0.4785], ["O", 0.2246, 0.1834, 0.4747], ["O", 0.6885, 0.2751, 0.5397], ["O", 0.5152, 0.6487, 0.8069], ["Al", 0.563, 0.3105, 0.5102], ["Al", 0.8401, 0.6113, 0.6267], ["O", 0.0868, 0.6623, 0.3191], ["O", 0.1391, 0.3962, 0.7682], ["O", 0.1542, 0.7304, 0.6456], ["Al", 0.8296, 0.7481, 0.7061], ["N", 0.7618, 0.8681, 0.8231], ["Al", 0.1155, 0.6688, 0.585], ["Al", 0.7555, 0.2753, 0.3614], ["O", 0.2229, 0.8095, 0.5471], ["N", 0.7727, 0.6538, 0.2992], ["Al", 0.7829, 0.836, 0.4902], ["O", 0.3037, 0.7021, 0.377], ["N", 0.5778, 0.2045, 0.341], ["O", 0.5365, 0.1865, 0.767], ["O", 0.2679, 0.2196, 0.644], ["Al", 0.3004, 0.8373, 0.6852], ["Al", 0.4691, 0.5058, 0.8453], ["O", 0.7859, 0.1833, 0.8912], ["O", 0.7265, 0.4335, 0.634], ["Al", 0.8804, 0.8343, 0.283], ["O", 0.7956, 0.6714, 0.7673], ["O", 0.0022, 0.1758, 0.4361], ["Al", 0.1974, 0.1077, 0.3519], ["Al", 0.0288, 0.2674, 0.3736], ["O", 0.9557, 0.906, 0.473], ["O", 0.3163, 0.0266, 0.5996], ["N", 0.7513, 0.9095, 0.4299], ["O", 0.0321, 0.8325, 0.2998], ["O", 0.2207, 0.4141, 0.4886], ["Al", 0.407, 0.7232, 0.323], ["Al", 0.562, 0.8108, 0.5584], ["O", 0.4889, 0.8489, 0.8743], ["Al", 0.0457, 0.6254, 0.7008], ["O", 0.946, 0.3639, 0.5063], ["N", 0.2271, 0.8951, 0.4402], ["O", 0.2951, 0.145, 0.8069], ["N", 0.2423, 0.6644, 0.7188], ["Al", 0.9336, 0.9517, 0.797], ["Al", 0.5219, 0.1215, 0.7043], ["O", 0.7581, 0.9106, 0.5455], ["O", 0.1621, 0.5388, 0.5699], ["N", 0.0799, 0.4378, 0.3901], ["N", 0.0418, 0.2128, 0.5598], ["O", 0.5481, 0.6315, 0.8938], ["Al", 0.5537, 0.3759, 0.6291], ["Al", 0.0237, 0.3675, 0.5609], ["Al", 0.2351, 0.9809, 0.7788], ["O", 0.6567, 0.7338, 0.7148], ["O", 0.9895, 0.4477, 0.693], ["O", 0.7362, 0.056, 0.2478], ["O", 0.7952, 0.1782, 0.7936], ["O", 0.036, 0.6539, 0.7682], ["N", 0.2582, 0.6631, 0.4715], ["O", 0.8342, 0.4552, 0.3591], ["O", 0.9987, 0.7005, 0.479], ["Al", 0.9653, 0.2398, 0.7829], ["O", 0.2739, 0.5471, 0.3067], ["O", 0.4973, 0.0781, 0.2419], ["O", 0.7853, 0.4242, 0.7858], ["O", 0.9943, 0.0526, 0.635], ["Al", 0.942, 0.0039, 0.4225], ["O", 0.7421, 0.2006, 0.4275], ["Al", 0.3446, 0.3379, 0.4404], ["Al", 0.1789, 0.462, 0.8318], ["O", 0.6153, 0.4791, 0.3811], ["Al", 0.1249, 0.2187, 0.6213], ["N", 0.5186, 0.9413, 0.5692], ["Al", 0.857, 0.2557, 0.6723], ["O", 0.7059, 0.2212, 0.7024], ["O", 0.3342, 0.4573, 0.402], ["O", 0.4946, 0.4831, 0.6578], ["Al", 0.8723, 0.5897, 0.7996], ["Al", 0.2957, 0.5795, 0.5232], ["O", 0.1969, 0.3827, 0.6646], ["Al", 0.8896, 0.0382, 0.6872], ["O", 0.6455, 0.98, 0.354], ["Al", 0.5889, 0.9528, 0.6324], ["N", 0.4737, 0.6384, 0.5341], ["Al", 0.5954, 0.7908, 0.8554], ["O", 0.0668, 0.9816, 0.3904], ["O", 0.4463, 0.4037, 0.315], ["Al", 0.4553, 0.0538, 0.3057], ["O", 0.3484, 0.3261, 0.7466], ["N", 0.7737, 0.0591, 0.6421], ["Al", 0.6763, 0.7253, 0.7794], ["O", 0.5591, 0.7801, 0.6261], ["O", 0.2828, 0.0288, 0.3208], ["O", 0.8351, 0.9369, 0.3251], ["Al", 0.9173, 0.648, 0.3273], ["O", 0.4309, 0.1284, 0.5028], ["N", 0.915, 0.9296, 0.2252], ["Al", 0.2048, 0.699, 0.7805], ["O", 0.29, 0.868, 0.8034], ["Al", 0.3065, 0.0896, 0.6548], ["Al", 0.8711, 0.048, 0.5871], ["Al", 0.105, 0.234, 0.4927], ["O", 0.4829, 0.9568, 0.6801], ["Al", 0.6038, 0.5742, 0.3254], ["O", 0.7571, 0.7017, 0.6373], ["O", 0.3599, 0.2108, 0.3989], ["Al", 0.803, 0.3902, 0.5838], ["Al", 0.5525, 0.5398, 0.522], ["Al", 0.8481, 0.5955, 0.5091], ["Al", 0.7821, 0.057, 0.3084], ["O", 0.731, 0.6634, 0.5085], ["Al", 0.153, 0.4751, 0.7081], ["O", 0.2041, 0.8333, 0.8955], ["Al", 0.0323, 0.8309, 0.4305], ["Al", 0.3889, 0.9805, 0.5537], ["O", 0.2361, 0.6341, 0.8368], ["Al", 0.5942, 0.6681, 0.6561], ["Al", 0.326, 0.8127, 0.8641], ["O", 0.4827, 0.2248, 0.6647], ["O", 0.5531, 0.4107, 0.5644], ["O", 0.2877, 0.3954, 0.8426], ["O", 0.8699, 0.2139, 0.3403], ["N", 0.2815, 0.9855, 0.7117], ["Al", 0.1918, 0.8458, 0.308], ["N", 0.7446, 0.4429, 0.4697], ["Al", 0.1665, 0.7517, 0.4872], ["O", 0.905, 0.6932, 0.3934], ["H", 0.0098, 0.9786, 0.2112], ["H", 0.6562, 0.0627, 0.2405], ["H", 0.8695, 0.9845, 0.2183], ["H", 0.5415, 0.1715, 0.2321], ["H", 0.7424, 0.1001, 0.9098], ["H", 0.7688, 0.1588, 0.8552], ["H", 0.5497, 0.6236, 0.9299], ["H", 0.9477, 0.2964, 0.8734]]}, "structure_after_r2scan": {"lattice_angstrom": [[11.424, 0.0, 0.0], [-5.712, 9.894, 0.0], [0.0, 0.0, 26.686]], "sites_fractional": [["W", 0.1185, 0.6453, 0.0668], ["Se", 0.785, 0.3125, 0.0038], ["Se", 0.7843, 0.3116, 0.1293], ["W", 0.2847, 0.9778, 0.066], ["Se", 0.952, 0.6451, 0.004], ["Se", 0.9512, 0.6453, 0.1293], ["W", 0.118, 0.1445, 0.0662], ["Se", 0.7842, 0.8113, 0.0035], ["Se", 0.7833, 0.8098, 0.1292], ["W", 0.2828, 0.4765, 0.067], ["Se", 0.9508, 0.1446, 0.0039], ["Se", 0.9514, 0.1449, 0.1289], ["W", 0.4517, 0.8128, 0.0673], ["Se", 0.1175, 0.4783, 0.0039], ["Se", 0.1171, 0.4778, 0.1295], ["W", 0.451, 0.3115, 0.0659], ["Se", 0.1174, 0.9774, 0.0035], ["Se", 0.1183, 0.9776, 0.1286], ["W", 0.6182, 0.6443, 0.0663], ["Se", 0.2841, 0.3117, 0.0036], ["Se", 0.2845, 0.3104, 0.1291], ["W", 0.7843, 0.9772, 0.0667], ["Se", 0.449, 0.6447, 0.0055], ["Se", 0.4512, 0.6442, 0.1293], ["W", 0.6185, 0.1454, 0.0663], ["Se", 0.2859, 0.811, 0.0044], ["Se", 0.2848, 0.8125, 0.1297], ["W", 0.7848, 0.4784, 0.0665], ["Se", 0.4515, 0.1446, 0.0033], ["Se", 0.4509, 0.1453, 0.1283], ["W", 0.9504, 0.8113, 0.0665], ["Se", 0.6185, 0.4779, 0.0035], ["Se", 0.6174, 0.4775, 0.129], ["W", 0.9508, 0.3117, 0.0665], ["Se", 0.6181, 0.9781, 0.004], ["Se", 0.6188, 0.9792, 0.1294], ["Al", 0.0699, 0.8052, 0.8614], ["Al", 0.3431, 0.3658, 0.6839], ["Al", 0.6902, 0.8454, 0.3647], ["Al", 0.3542, 0.8193, 0.4259], ["O", 0.5102, 0.9393, 0.443], ["Al", 0.7279, 0.2655, 0.7677], ["O", 0.9331, 0.6762, 0.6823], ["Al", 0.3126, 0.0866, 0.4533], ["N", 0.1645, 0.2437, 0.3379], ["O", 0.9074, 0.3289, 0.6079], ["O", 0.0218, 0.3379, 0.8468], ["O", 0.917, 0.9271, 0.726], ["O", 0.9255, 0.6573, 0.8585], ["O", 0.0507, 0.1394, 0.7964], ["Al", 0.7833, 0.5244, 0.4049], ["Al", 0.4672, 0.2791, 0.7872], ["O", 0.0751, 0.9131, 0.8109], ["Al", 0.3086, 0.4173, 0.3319], ["Al", 0.7996, 0.3163, 0.4784], ["Al", 0.2291, 0.2521, 0.7977], ["N", 0.5572, 0.7035, 0.3336], ["Al", 0.6694, 0.0221, 0.4202], ["O", 0.3717, 0.8658, 0.3032], ["Al", 0.235, 0.522, 0.4276], ["Al", 0.1581, 0.5682, 0.3415], ["Al", 0.5177, 0.3192, 0.3538], ["N", 0.9286, 0.5851, 0.5709], ["O", 0.5394, 0.4093, 0.828], ["O", 0.9555, 0.203, 0.7131], ["O", 0.4937, 0.4074, 0.4773], ["O", 0.2321, 0.1872, 0.4731], ["O", 0.6953, 0.2792, 0.5381], ["O", 0.5227, 0.6499, 0.8069], ["Al", 0.5701, 0.3148, 0.5086], ["Al", 0.8477, 0.6143, 0.6256], ["O", 0.0957, 0.6674, 0.3173], ["O", 0.1435, 0.4011, 0.7678], ["O", 0.1616, 0.7344, 0.6444], ["Al", 0.836, 0.7498, 0.7053], ["N", 0.7683, 0.8681, 0.8229], ["Al", 0.1234, 0.6717, 0.5839], ["Al", 0.7639, 0.2791, 0.3597], ["O", 0.2315, 0.8125, 0.546], ["N", 0.7827, 0.6599, 0.2969], ["Al", 0.791, 0.8402, 0.4891], ["O", 0.3119, 0.7026, 0.376], ["N", 0.5863, 0.2097, 0.3399], ["O", 0.5438, 0.1888, 0.7664], ["O", 0.2753, 0.2225, 0.6433], ["Al", 0.3079, 0.8393, 0.6846], ["Al", 0.4745, 0.5076, 0.8459], ["O", 0.7886, 0.1869, 0.8917], ["O", 0.7337, 0.4366, 0.6328], ["Al", 0.8905, 0.8417, 0.2832], ["O", 0.8035, 0.6736, 0.7664], ["O", 0.0079, 0.1764, 0.4332], ["Al", 0.2067, 0.1132, 0.3503], ["Al", 0.0381, 0.272, 0.3713], ["O", 0.9614, 0.9087, 0.47], ["O", 0.3258, 0.033, 0.5974], ["N", 0.7545, 0.911, 0.4302], ["O", 0.0421, 0.8391, 0.2994], ["O", 0.2299, 0.4169, 0.4857], ["Al", 0.4151, 0.7274, 0.3211], ["Al", 0.5696, 0.8145, 0.5575], ["O", 0.495, 0.8503, 0.8726], ["Al", 0.0528, 0.628, 0.6998], ["O", 0.9521, 0.3638, 0.5049], ["N", 0.2355, 0.8986, 0.4387], ["O", 0.3038, 0.1464, 0.8068], ["N", 0.2481, 0.6666, 0.7176], ["Al", 0.9399, 0.9534, 0.7964], ["Al", 0.528, 0.1231, 0.7037], ["O", 0.7674, 0.9147, 0.5449], ["O", 0.1685, 0.5409, 0.5682], ["N", 0.0896, 0.4421, 0.388], ["N", 0.0501, 0.2161, 0.5584], ["O", 0.5492, 0.633, 0.8948], ["Al", 0.561, 0.3784, 0.6281], ["Al", 0.0303, 0.3696, 0.5596], ["Al", 0.2432, 0.983, 0.7779], ["O", 0.6618, 0.7319, 0.7144], ["O", 0.9962, 0.4504, 0.6914], ["O", 0.7384, 0.0465, 0.2481], ["O", 0.8029, 0.181, 0.7926], ["O", 0.0434, 0.6565, 0.7671], ["N", 0.2662, 0.6671, 0.4698], ["O", 0.8437, 0.4592, 0.3574], ["O", 0.0079, 0.7067, 0.4782], ["Al", 0.9728, 0.2426, 0.7824], ["O", 0.2827, 0.5521, 0.3041], ["O", 0.5088, 0.0789, 0.2412], ["O", 0.7921, 0.427, 0.7837], ["O", 0.0031, 0.0563, 0.6338], ["Al", 0.9452, 0.0036, 0.4181], ["O", 0.7494, 0.2042, 0.4262], ["Al", 0.3512, 0.3437, 0.4395], ["Al", 0.1836, 0.463, 0.8318], ["O", 0.6258, 0.4853, 0.3794], ["Al", 0.1335, 0.2223, 0.6199], ["N", 0.5271, 0.9453, 0.5686], ["Al", 0.8635, 0.2573, 0.6711], ["O", 0.7124, 0.2232, 0.7013], ["O", 0.3454, 0.4637, 0.3997], ["O", 0.5015, 0.485, 0.6571], ["Al", 0.8796, 0.5918, 0.7987], ["Al", 0.3025, 0.5822, 0.5212], ["O", 0.2045, 0.3856, 0.6636], ["Al", 0.8976, 0.0417, 0.6861], ["O", 0.654, 0.9836, 0.3538], ["Al", 0.5973, 0.9567, 0.6317], ["N", 0.4808, 0.6426, 0.5327], ["Al", 0.6019, 0.7915, 0.8554], ["O", 0.0788, 0.9874, 0.3894], ["O", 0.4568, 0.4094, 0.3129], ["Al", 0.4646, 0.0587, 0.3046], ["O", 0.3542, 0.3266, 0.7463], ["N", 0.7823, 0.0627, 0.6411], ["Al", 0.6831, 0.7257, 0.7792], ["O", 0.5673, 0.7834, 0.6253], ["O", 0.2923, 0.0338, 0.3193], ["O", 0.8476, 0.9425, 0.3295], ["Al", 0.927, 0.6541, 0.3253], ["O", 0.4384, 0.1332, 0.5011], ["N", 0.9288, 0.946, 0.2278], ["Al", 0.212, 0.7004, 0.7798], ["O", 0.2983, 0.87, 0.8019], ["Al", 0.3139, 0.0919, 0.6533], ["Al", 0.88, 0.0521, 0.5861], ["Al", 0.1104, 0.2358, 0.4901], ["O", 0.4905, 0.9589, 0.6796], ["Al", 0.6138, 0.5798, 0.3232], ["O", 0.7641, 0.7042, 0.6363], ["O", 0.3683, 0.2161, 0.3975], ["Al", 0.8096, 0.3928, 0.5825], ["Al", 0.5606, 0.5443, 0.5209], ["Al", 0.8571, 0.6007, 0.5079], ["Al", 0.791, 0.0585, 0.3083], ["O", 0.7397, 0.6678, 0.5082], ["Al", 0.1589, 0.4771, 0.7071], ["O", 0.211, 0.8372, 0.8939], ["Al", 0.0416, 0.8359, 0.429], ["Al", 0.3981, 0.9849, 0.552], ["O", 0.2407, 0.6354, 0.8363], ["Al", 0.6015, 0.6707, 0.6552], ["Al", 0.3327, 0.8154, 0.8633], ["O", 0.4904, 0.2273, 0.6638], ["O", 0.56, 0.4142, 0.5635], ["O", 0.293, 0.3963, 0.8419], ["O", 0.8782, 0.2179, 0.3383], ["N", 0.2898, 0.9886, 0.7104], ["Al", 0.2009, 0.8511, 0.3069], ["N", 0.7541, 0.4485, 0.4683], ["Al", 0.1753, 0.756, 0.486], ["O", 0.9154, 0.6977, 0.3917], ["H", 0.0272, 0.0152, 0.2219], ["H", 0.6588, 0.0535, 0.2403], ["H", 0.8721, 0.988, 0.2182], ["H", 0.5531, 0.1711, 0.2297], ["H", 0.7449, 0.1054, 0.9113], ["H", 0.7708, 0.1595, 0.8562], ["H", 0.5393, 0.6255, 0.9308], ["H", 0.9526, 0.2989, 0.8733]]}, "definitions": "The barrier for holes is the channel's valence edge less the insulator's, and that for electrons is the insulator's conduction edge less the channel's. By our own rule, the glass's valence edge passes over one filled level for every 20 anions, which in oxides usually puts it 0.2 to 0.7 eV under the highest, and with nitrogen can put it further. Its conduction edge passes over up to as many empty levels that are spread over fewer than ten atoms.", "run_times": ["r²SCAN and HSE06 on the channel in our DFT code, 2 runs (3 to 12 atoms): 24 to 45 s each on 16 vCPUs (AMD EPYC, Intel Xeon).", "melt, quench and vibrations of the glass with PET-MAD, 6 runs (130 atoms): 1,934 to 3,005 s each on 4 vCPUs (AMD EPYC).", "r²SCAN relaxation of the glass in our DFT code, 6 runs (130 atoms): 76 to 394 s each on 16 vCPUs (AMD EPYC, Intel Xeon).", "levels of the glass in our DFT code, once with HSE06 and twice with dielectric-dependent PBE0, 6 runs (130 atoms): 138 to 437 s each on 16 vCPUs (AMD EPYC, Intel Xeon).", "melt and quench of the film with PET-MAD, 16 runs (163 atoms): 1,079 to 4,240 s each on 4 vCPUs (AMD EPYC, Intel Xeon).", "relaxation of the sheet on the film with PET-MAD and D3, 16 runs (199 atoms): 601 to 981 s each on 4 vCPUs (AMD EPYC).", "r²SCAN+rVV10 relaxation of the stack in our DFT code, 16 runs (199 atoms): 67 to 233 s each on 16 vCPUs (AMD EPYC, Intel Xeon)."]}